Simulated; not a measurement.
{"material": "amorphous Si₄₂N₃₅H₂₃ at 2.465 g/cm³", "nominal_atomic_percent": {"H": 23.0, "N": 35.0, "Si": 42.0}, "how_its_cells_were_made": "Learned potentials (NEPs) cooled 6 melts of about 117 atoms (starting temperature 3400 to 4000 K) at 7.3 to 130 K/ps, at the stated density. Of several coolings of each, the amorphous one of lowest energy was annealed by the learned potential PET-MAD. The amorphous ones were 4 from NEP89 and 2 from the NEP fitted to PBEsol. VASP, in r²SCAN+rVV10 without spin, then relaxed each glass's atoms at 0 K. Springs hindered gas molecules from forming while it was hot. The density is an input. So fast a quench leaves far more dangling bonds than a real film has, and the composition may really crystallise or unmix.", "cell": "Number 2 of 6. One cell's values scatter about the glass's.", "atoms_in_the_cell": {"H": 27, "N": 41, "Si": 49}, "structure": {"method": "A learned potential's quench, last relaxed in r²SCAN+rVV10 by our DFT code.", "cubic_cell_side_angstrom": 11.003, "positions_angstrom": {"H": [[7.77, 4.67, 8.25], [3.16, 7.39, 0.42], [4.8, 3.79, 9.62], [7.53, 2.29, 6.89], [1.08, 8.6, 10.0], [5.1, 9.33, 5.97], [9.65, 10.1, 6.93], [9.08, 6.06, 7.26], [10.98, 7.59, 0.58], [3.12, 4.94, 10.51], [0.33, 6.79, 5.21], [10.82, 9.96, 10.48], [7.89, 0.56, 5.29], [9.12, 4.37, 9.57], [7.73, 0.94, 2.43], [1.73, 8.56, 3.22], [8.94, 6.56, 1.38], [5.59, 10.6, 4.1], [4.1, 5.23, 2.0], [6.49, 10.27, 0.07], [1.5, 2.2, 2.19], [5.02, 3.65, 4.31], [5.32, 1.52, 9.28], [5.65, 1.03, 0.17], [2.01, 9.82, 1.03], [3.04, 3.1, 2.76], [1.58, 5.43, 2.38]], "N": [[5.13, 6.33, 9.81], [3.89, 8.1, 0.41], [2.42, 1.82, 6.23], [2.89, 2.06, 8.78], [3.14, 10.81, 4.3], [2.47, 6.88, 8.65], [7.37, 4.39, 2.79], [3.68, 10.58, 10.14], [7.2, 0.1, 2.17], [9.29, 3.23, 0.85], [0.86, 2.92, 1.87], [9.94, 8.24, 5.04], [3.41, 2.24, 0.28], [0.01, 7.9, 7.62], [2.56, 4.53, 7.1], [1.5, 3.79, 4.46], [8.91, 2.04, 3.32], [8.88, 9.22, 1.03], [6.81, 4.32, 8.22], [6.21, 6.8, 1.43], [7.75, 2.15, 9.58], [0.21, 5.88, 5.65], [5.28, 1.98, 2.43], [0.56, 1.0, 4.15], [1.07, 9.87, 5.97], [2.33, 4.52, 10.02], [10.41, 0.7, 1.39], [4.56, 8.25, 3.57], [6.94, 4.49, 10.99], [1.05, 9.31, 3.3], [5.72, 6.13, 3.97], [10.17, 4.68, 3.11], [8.38, 6.03, 4.81], [5.04, 3.09, 7.07], [7.48, 8.4, 3.44], [0.21, 5.13, 8.36], [9.47, 10.27, 3.45], [4.49, 10.37, 1.82], [4.68, 4.56, 1.51], [0.59, 2.19, 10.31], [2.8, 6.28, 4.74]], "Si": [[5.93, 4.58, 6.64], [1.81, 0.95, 7.81], [10.52, 6.29, 7.33], [5.69, 0.56, 1.59], [0.83, 4.27, 2.91], [2.31, 9.83, 7.22], [6.69, 2.31, 8.11], [10.14, 0.79, 3.12], [4.55, 10.34, 6.9], [1.41, 8.24, 8.61], [2.16, 2.86, 10.27], [9.81, 5.07, 4.76], [5.38, 6.95, 6.75], [4.4, 9.94, 3.5], [4.06, 1.24, 10.03], [10.59, 9.09, 6.4], [5.48, 2.23, 4.16], [3.87, 0.97, 5.39], [5.86, 4.8, 9.69], [1.46, 10.54, 4.42], [4.67, 9.54, 9.07], [8.91, 3.61, 2.49], [8.12, 9.73, 2.53], [10.86, 3.54, 7.58], [9.79, 7.77, 1.46], [0.78, 2.41, 5.27], [5.5, 7.5, 0.04], [6.78, 9.2, 10.09], [10.74, 2.26, 0.77], [7.44, 8.13, 7.16], [8.31, 3.54, 10.49], [10.43, 8.8, 3.47], [1.91, 5.28, 8.55], [10.81, 1.64, 8.8], [6.35, 5.04, 1.52], [7.83, 1.96, 4.77], [8.74, 0.68, 9.41], [1.95, 5.11, 5.49], [4.17, 7.26, 8.63], [7.2, 10.39, 8.07], [8.23, 7.78, 4.99], [4.31, 6.93, 4.73], [9.56, 3.08, 5.85], [3.42, 9.73, 0.64], [4.07, 2.97, 1.74], [3.35, 3.02, 7.28], [6.96, 5.07, 4.44], [6.05, 7.5, 3.0], [9.7, 10.56, 0.26]]}}, "density": {"method": "It's an input.", "g_per_cm3": 2.46}, "pressure": {"method": "The static pressure at that density, in r²SCAN+rVV10 by our DFT code.", "known_error": "It was within 1.5 GPa of VASP's in 19 films. It depends on the quench, and isn't a prediction of a deposited film's stress.", "gpa": 1.9}, "thermal_conductivity": {"method": "Calculated by the harmonic theory of Allen and Feldman, in r²SCAN+rVV10 without spin, by our plane-wave PAW DFT code. That relaxed the cell's atoms again at its volume, to 0.003 eV/Å, and found its force constants by perturbation theory, at 500 eV and the k-point (¼, ¼, ¼). They were interpolated to 4×4×4 wavevectors, with the long-ranged forces of the Born charges. A mode's diffusivity sums its couplings to the others by the heat flux, and we gave that sum's delta function a Gaussian's standard deviation of 1.6 meV, which is four spacings of the lower half of the modes. The modes have Bose–Einstein statistics, and the structure is frozen at every temperature. Anharmonicity, the long free paths of sound waves, any electrons' heat and a film's interfaces are left out.", "known_error": "It failed its check, and can read far too low. For 17 films of silicon nitride, silicon and carbon at room temperature, it gave a median 0.7 of the measured value, and 0.4 to 1.0 for eight in ten. It told them apart no better than one constant does. Hydrogenated silicon came out at a third of the measured value, and a bulk diamond-like carbon at under a tenth. Three carbon films read 0.8 to 1.5 at room temperature, and 0.4 to 0.9 at 100 K.", "at_300_k_w_per_m_k": 0.835, "along_x_y_and_z_at_300_k_w_per_m_k": [0.804, 0.853, 0.85], "by_temperature_w_per_m_k": {"100 K": 0.37, "150 K": 0.55, "200 K": 0.677, "250 K": 0.768, "300 K": 0.835, "400 K": 0.924, "500 K": 0.977, "600 K": 1.01}}, "dielectric_response": {"method": "Perturbation theory in r²SCAN+rVV10 by our DFT code, on a shifted 2×2×2 mesh, with the ions' part from the harmonic modes at Γ. One soft mode can dominate that part in a cell.", "known_error": "These weren't checked against measurements, and defect levels in a quenched cell's gap can inflate them. In 16 cells the electronic constant was a median 7% above that of a method in VASP, and the static one 11%.", "electronic_dielectric_constant": 6.11, "static_dielectric_constant": 11.1, "mean_born_charges_e": {"H": -0.24, "N": -2.68, "Si": 2.37}}, "run_times": ["r²SCAN+rVV10 relaxation, perturbation theory with a field and Allen–Feldman sums in our DFT code (117 atoms): 768 s on 16 vCPUs (AMD EPYC)."]}